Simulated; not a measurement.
{"formula": "TbScO3", "space_group": "Pnma", "property": "the gap in a hybrid whose share of exact exchange follows the crystal's screening", "method": {"name": "a dielectric-dependent hybrid, starting from the crystal as relaxed in r²SCAN", "program": "dft", "run_in": "DD-r²SCANH", "in_general": "DD-r²SCANH is r²SCAN with a share 1/ε∞ of exact exchange at every range. Elements beyond Ni bring spin–orbit coupling, except beside some lanthanides. Zero-point motion, narrowing wide gaps by up to 1 eV, is omitted. Allowing for both, over 39 solids (Riemelmoser et al., 2026, Nat. Commun. 17, 8323) its mean error was 0.1 eV for gaps under 4.5 eV and 0.4 above. HSE06 rivals it only below 2 eV. The DFT code gives the permittivity and the levels, and our own scripts find the band edges among them.", "caveats": ["This hybrid has no fitted number, but its authors chose r²SCAN as its base by agreement with measured band gaps, and this crystal may have been among those compared.", "Our PAW files hold the 4f electrons of Tb in the core, as those of a trivalent ion, so its 4f moments and levels are left out unless a method treats that shell by name."]}, "notes": ["The DFT code calculated the crystal as relaxed in r²SCAN, with no atom moved, in the dielectric-dependent hybrid DD-r²SCANH, which here is r²SCAN with 22.8% exact exchange at every range.", "The 4f electrons of Tb are held in the core, so this is the gap between the other bands, and any 4f level inside it is missed. The hybrid's stated error wasn't measured on such crystals.", "The DFT code can't include spin–orbit coupling with that core."], "structure": {"cell": {"a": 5.726, "b": 7.915, "c": 5.434}, "sites": [["Tb", "4c", 0.063, 0.25, 0.4802], ["Sc", "4a", 0, 0, 0], ["O", "4c", 0.4464, 0.25, 0.627], ["O", "8d", 0.1945, 0.5664, 0.6919]], "relaxed_in": "r²SCAN", "starting_structure": "a measured one from the Crystallography Open Database"}, "values": {"band_gap_by_DD-r²SCANH_in_eV": 7.28, "excess_of_the_least_direct_gap_over_the_band_gap_by_DD-r²SCANH_in_eV": 0, "electronic_permittivity_by_r²SCAN": 4.39}, "notes_on_the_results": {"notes": ["That share is the inverse of the electronic permittivity, which by perturbation theory in r²SCAN is 4.39, the mean of the principal values 4.24, 4.46 and 4.48.", "Band gap in DD-r²SCANH, without spin–orbit coupling: 7.28 eV, direct, at Γ."]}, "run_times": {"this_calculation": ["r²SCAN DFPT permittivity and Born charges with their ground state (20 atoms, 36 k-points, 144-point k-mesh for the field's response in a reduced basis): 74 s on 16 vCPUs (AMD EPYC).", "r²SCAN-based global hybrid single point with band energies (20 atoms, 24 k-points, bands at 4 k-points): 52 s on 16 vCPUs (AMD EPYC).", "Together these used 34 vCPU-minutes."]}}